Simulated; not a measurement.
{"series": "Knocking atoms off bare Si(100), with buckled dimers (p(2×2)), then modified (added Br: 4 in the cell, or 3.4 per nm²), along the normal", "what_changes": "the kicked atoms", "about": "These values are gathered from the members' own records, and the series may have further members that aren't given here. A pair of members is compared in the methods that have both. The methods disagree on it if two put it in opposite orders, each by more than any stated margin, and it's otherwise too close to tell if one is within that margin. Signs are counted likewise. A percentage is null where the mean size is within the margin. Agreement between methods doesn't show that they're right.", "quantities": [{"quantity": "the least kick that takes it off, in eV", "methods_and_checks": ["Molecular dynamics in r²SCAN in VASP, on few k-points, with each threshold found to within 3%. Where surfaces are compared, each has one site, chosen for its few bonds to the host, and beside a foreign atom if any is. It needn't be the easiest site. A group's atoms all get the same velocity, and the threshold for a recoil of just one of them could be quite different. A sample was searched again in other functionals. Three thresholds in r²SCAN were checked against electron-beam damage. A threshold's largest part is the energy to free an atom, which was checked by 24 elements' cohesive energies, without zero-point or spin–orbit terms. In r²SCAN those are a mean of 0.36 eV (6%) off, and the differences between elements 0.51 eV (25%), of which 94% have the right sign. The three thresholds meet the marks that were set beforehand, but those differences miss theirs, of 20%, so a comparison between elemental solids is rough."], "members": [{"member": "Br from atom 72, with 1 bond to Si", "r²SCAN": 4.74}, {"member": "SiBr from atom 65, with 3 bonds to Si", "note": "A weaker kick tears the group apart, so this doesn't show how strongly its leading atom is held. Its own record lists doubts.", "r²SCAN": 16.8}]}, {"quantity": "the frozen removal energy, in eV", "methods_and_checks": ["In VASP, on few k-points. The energy to take the kicked atoms far away with every atom frozen, theirs and the slab's, as single points on the r²SCAN structure. The slab and the free atoms are each neutral, and each the lowest that a few starting spins led to. The other methods start from r²SCAN's electronic states, and only rVV10 has long-range dispersion. Nothing relaxes, so it's more than a desorption energy. It can't be measured."], "members": [{"member": "Br from atom 72, with 1 bond to Si", "r²SCAN": 3.62, "r²SCAN+rVV10": 3.75, "PBEsol": 3.8, "RPBE": 3.25, "HSE06": 3.56}, {"member": "SiBr from atom 65, with 3 bonds to Si", "note": "Its own record lists doubts.", "r²SCAN": 6.13, "r²SCAN+rVV10": 6.38, "PBEsol": 6.0, "RPBE": 5.23, "HSE06": 6.2}], "agreement": {"margin": 0.1, "all methods": {"on_each_member's_sign": {"agree": 2, "disagree": 0}, "on_each_pair's_order": {"agree": 1, "disagree": 0}}, "r²SCAN+rVV10 against r²SCAN": {"on_each_member's_sign": {"agree": 2, "disagree": 0}, "on_each_pair's_order": {"agree": 1, "disagree": 0}, "mean_difference": 0.19, "mean_absolute_difference_as_percent_of_the_mean_size": 3.9, "mean_absolute_difference_in_changes_between_members_as_percent_of_their_mean_size": 4.8}, "PBEsol against r²SCAN": {"on_each_member's_sign": {"agree": 2, "disagree": 0}, "on_each_pair's_order": {"agree": 1, "disagree": 0}, "mean_difference": 0.025, "mean_absolute_difference_as_percent_of_the_mean_size": 3.2, "mean_absolute_difference_in_changes_between_members_as_percent_of_their_mean_size": 12.4}, "RPBE against r²SCAN": {"on_each_member's_sign": {"agree": 2, "disagree": 0}, "on_each_pair's_order": {"agree": 1, "disagree": 0}, "mean_difference": -0.635, "mean_absolute_difference_as_percent_of_the_mean_size": 13.0, "mean_absolute_difference_in_changes_between_members_as_percent_of_their_mean_size": 21.1}, "HSE06 against r²SCAN": {"on_each_member's_sign": {"agree": 2, "disagree": 0}, "on_each_pair's_order": {"agree": 1, "disagree": 0}, "mean_difference": 0.005, "mean_absolute_difference_as_percent_of_the_mean_size": 1.3, "mean_absolute_difference_in_changes_between_members_as_percent_of_their_mean_size": 5.2}}}]}